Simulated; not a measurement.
{"formula": "CoRh4Zn2Ge", "space_group": "P4/mmm", "property": "optical response and colour of a metal", "method": {"name": "r²SCAN", "program": "dft", "known_error": "In our tests on 21 metals, its reflectance near 633 nm missed the measured one by 4 percentage points in the median, but by 19 to 28 in copper, TiN and AuAl₂, and in an earlier test by 38 in VN."}, "notes": ["The spectrum is that of independent particles, without local fields or spin–orbit coupling. The free electrons' damping isn't calculated, but taken as 0.1 eV. The transitions between bands are smeared by 0.1 eV, and their lifetimes, which would smooth peaks and dips, are left out.", "A reflectance is a flat surface's at normal incidence, and the colour is that of its mirror reflection in daylight. They and ε are means over polarisations. The film is free-standing and has that mean ε, and the sunlight is AM1.5G. The sphere is far smaller than the wavelength, and a value for a range is a mean over photon energy.", "These are the figures of the magnetic order that is given, and can change much with that order. The plasma energy and colour can be far off if the moments are false.", "The lowest plasmon is taken as the first energy at which ε₁ rises through zero with an ε₂ under 2, or under 5 if that zero is sharp. The strongest peak of energy loss can lie far higher. Over 8 eV ε₁ often grazes zero, so the plasmon can be many eV wide, and another zero could have counted. Its energy hasn't been tested against measurement.", "The remaining notes are on the crystal's structure and ground state.", "r²SCAN puts the magnetic metals Cr, Fe and Co too low in energy beside many of their compounds, so one that has been made can seem unstable, most of all where that element is among its competing phases.", "r²SCAN can give a metal moments that are too large, or that the real one lacks, and can choose the wrong order."], "values": {"unscreened_plasma_energy_of_free_electrons_eV": 4.0, "least_unscreened_plasma_energy_over_polarisations_eV": 3.87, "polarisation_of_plasmon_and_onset": "none, as they are those of the mean ε", "lowest_plasmon_eV": 19.25, "interband_onset_eV": null, "reflectance_percent": {"450 nm": 55, "550 nm": 55, "633 nm": 58, "650 nm": 58}, "permittivity_at_633_nm": {"ε1": 0.59, "ε2": 27}, "interband_ε2": {"0.5 eV": 29, "0.75 eV": 26, "1 eV": 38, "1.25 eV": 31, "1.5 eV": 26, "2 eV": 25, "3 eV": 15, "5 eV": 6.6}, "colour_CIELAB": {"L*": 79, "a*": 1, "b*": 1, "C*": 2}, "sunlight_absorbed_by_an_opaque_piece_percent": 43, "daylight_through_a_10_nm_film_percent": 19, "width_of_hyperbolic_range_eV": 0.0, "absorption_of_a_small_sphere_in_water_um2_per_um3": {"400 to 700 nm": 13, "700 to 1350 nm": 4.3}, "mean_interband_ε2_from_800_to_2500_nm": 30}, "structure": {"cell": {"a": 4.224, "c": 5.935}, "sites": [["Co", "1a", 0, 0, 0], ["Rh", "4i", 0, 0.5, 0.2541], ["Zn", "1b", 0, 0, 0.5], ["Zn", "1c", 0.5, 0.5, 0], ["Ge", "1d", 0.5, 0.5, 0.5]], "relaxed_in": "r²SCAN", "starting_structure": "a calculated one from the Open Quantum Materials Database"}, "ground_state": {"method": "r²SCAN", "program": "dft", "energy_above_hull_meV_per_atom": 48, "magnetic_order": "ferromagnetic"}, "notes_on_the_results": {"notes": ["The free electrons' plasma energy is 4.00 eV (4.1 across c and 3.9 along c). The mean ε₁ first rises through zero at 0.66 eV, but with an ε₂ of 30 that is too damped to count as a plasmon. The lowest zero that is sharp, or has little loss, is the plasmon at 19.25 eV.", "Up to 8 eV, the mean ε₂ of the transitions between bands has a local peak of 38 at 1.0 eV. It is already over 1 at 0.3 eV, the lowest energy that is looked at, so no onset is given. A clear window, in which it stays under 1 just above the plasmon, is looked for only where the plasmon lies under 5 eV.", "At 633 nm, by axis, ε is 1.2 + 27i across c and −0.69 + 26i along c.", "The absorption of a small sphere of it in water has no strong, clear peak between 0.5 and 5 eV, but rises to 58 μm² per μm³ by 5 eV. The sphere's plasmon needs ε₁ near −3.5 and a small ε₂.", "From 2.13 eV to 2.31 eV, ε₁ is negative for one polarisation and positive for another, and that is the widest of several such stretches. But to count as hyperbolic it has to be larger in size than ε₂ in both, and no such range is 0.05 eV wide. Within that stretch it comes nearest at 2.24 eV, where ε is −0.70 + 23i across c and 0.53 + 21i along c."]}, "run_times": {"this_property": ["r²SCAN single point with independent-particle optics (8 atoms, 810 k-points, 405-point k-mesh for the optics, 124 bands, k·p interpolation between the k-points, spin-polarised): 2.2 min on 4 vCPUs (AMD EPYC)."]}}